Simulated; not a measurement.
{"formula": "NbMn3Pt12", "space_group": "P4/mmm", "property": "altermagnetism and spin splitting", "method": {"name": "r²SCAN", "program": "dft", "known_error": "Its classing of a given order agreed with a second analysis for all 137 antiferromagnets in our tests, so it is as sure as the calculated order and structure."}, "notes": ["The values leave out spin–orbit coupling.", "The remaining notes are on the crystal's structure and ground state.", "r²SCAN can give a metal moments that are too large, or that the real one lacks, and can choose the wrong order."], "caution": "The crystal's structure or ground state is in some doubt; see the notes after the results.", "values": {"is_altermagnet": false, "largest_spin_moment_within_a_sphere_μB": 4.14}, "structure": {"cell": {"a": 3.935, "c": 15.657}, "sites": [["Nb", "1a", 0, 0, 0], ["Mn", "1b", 0, 0, 0.5], ["Mn", "2g", 0, 0, 0.2548], ["Pt", "1c", 0.5, 0.5, 0], ["Pt", "1d", 0.5, 0.5, 0.5], ["Pt", "2h", 0.5, 0.5, 0.2506], ["Pt", "4i", 0, 0.5, 0.1245], ["Pt", "4i", 0, 0.5, 0.376]], "relaxed_in": "r²SCAN", "starting_structure": "a calculated one from the Alexandria database"}, "ground_state": {"method": "r²SCAN", "program": "dft", "energy_above_hull_meV_per_atom": 4, "magnetic_order": "antiferromagnetic", "kind_of_order_is_decided_in_this_method": false}, "notes_on_the_results": {"notes": ["In the calculated order, spins are parallel out to 7.87 Å, and opposed in all of the Mn2–Mn2 pairs at 7.98 Å and in none at 8.63 Å. An element's sites are numbered as they come in the structure. The real crystal's pattern can be another.", "It isn't an altermagnet, since a translation takes one spin's atoms to the other's, which makes the two spins' bands the same at every k-point. None of the orders that were searched is one.", "The remaining notes are on the crystal's structure and ground state.", "The magnetic order is undecided, since the lowest states are too close to rank with confidence."]}}